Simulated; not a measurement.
{"formula": "Tl2HgGeTe4", "space_group": "I-42m", "property": "band gap", "method": {"name": "HSE06, without phonons or spin–orbit coupling, but for the values that name the coupling", "program": "dft"}, "notes": ["HSE06's band edges were sought on its k-mesh, at points where the ground state's bands lie at or near their edges, and where its own levels pointed to a narrower gap. So a place that symmetry doesn't fix is usually taken from those bands, and is only rough.", "The change that spin–orbit coupling makes to the gap is from HSE06 made self-consistent with it.", "In our tests on 16 gaps under 4 eV, HSE06 with the coupling was 0.2 eV narrower than measured on average, and it can be 1 eV narrower in an ionic crystal.", "Coordinates of k are in the reciprocal axes of the conventional cell.", "The remaining notes are on the crystal's structure and ground state.", "The ground state's two gaps alone don't show whether spin–orbit coupling has inverted the bands."], "caution": "Some of these results are doubtful; see the notes after them.", "structure": {"cell": {"a": 8.421, "c": 7.121}, "sites": [["Tl", "4c", 0, 0.5, 0], ["Hg", "2a", 0, 0, 0], ["Ge", "2b", 0, 0, 0.5], ["Te", "8i", 0.1749, 0.1749, 0.2763]], "relaxed_in": "r²SCAN+rVV10", "starting_structure": "a measured one from the Crystallography Open Database"}, "values": {"band_gap_eV": 0.41, "gap_type": "indirect", "valence_top_at": "zone-boundary point k = (1, 0, 0)", "conduction_bottom_at": "near k = (0.5, 0.5, 0.26)", "least_direct_gap_eV": 0.69, "least_direct_gap_at": "near k = (0, 0, 0.84)", "band_gap_with_spin_orbit_eV": 0.33, "least_direct_gap_with_spin_orbit_eV": 0.56}, "ground_state": {"method": "r²SCAN+rVV10", "program": "dft", "energy_above_hull_meV_per_atom": 0, "band_gap_eV": 0.15, "band_gap_with_spin_orbit_eV": 0.08, "magnetic_order": "none"}, "notes_on_the_results": {"notes": ["In so narrow a gap the coupling may have inverted the bands, which this calculation doesn't check."], "on_the_method": {"known_error": "In our tests on 27 semiconductors to which it gave under 1 eV, HSE06 missed the measured gap by 0.2 eV on average."}}, "run_times": {"this_property": ["HSE06 single point with band energies, 6 runs (8 atoms): from 36 s (45 k-points, bands at 9 k-points) to 55 s (4×4×4 k-mesh, bands at 10 k-points) on 16 vCPUs, summing to 4.8 min.", "HSE06+SOC single point with band energies, 3 runs (8 atoms, 45 k-points): from 2.5 min (bands at 3 k-points) to 3.8 min (bands at 10 k-points) on 32 vCPUs (AMD EPYC), summing to 9.8 min.", "Together these used 6.5 vCPU-hours."]}}